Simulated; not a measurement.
{"formula": "Al7S10", "space_group": "R32", "property": "surface energy and band edges", "of": {"face": "(1 1 -2 0)", "terminations": ["2 S, with 2 Al at 0.34 Å beneath it as cut", "S, with 2 S at 0.64 Å beneath it as cut"]}, "method": {"name": "r²SCAN on a slab, with HSE06 for the band edges that are marked so", "program": "dft", "known_error": "In our tests on ten faces, ionisation energies were on average 0.4 eV off in HSE06 and 0.8 in r²SCAN, and up to 1.1 and 1.7 too low (MgO), and seven faces' affinities 0.3 and 0.4 eV off on average, and up to 0.9 and 1.2; the surface energy is untested."}, "notes": ["The band edges are the crystal's own, and leave out the face's states in the gap, which either side may hold.", "The cut breaks 3.3 Al–S (2.30 to 2.31 Å) bonds per nm², for the two new faces together.", "The slab's two sides differ, so its energy and stress are their means, and any pair of numbers is in the order of the terminations.", "The slab is bare and stoichiometric. A learned potential (PET-OMat) chose its cut and starting positions, from which r²SCAN relaxed it, with its middle held. A reconstruction may have been missed.", "The remaining notes are on the crystal's structure and ground state.", "The gap in r²SCAN is typically 20 to 30% too narrow, by our tests."], "caution": "Some of these results are doubtful; see the notes after them.", "values": {"mean_surface_energy_J_per_m2": 0.3, "ionisation_energy_eV": [6.93, 6.25], "electron_affinity_eV": [3.84, 3.15], "ionisation_energy_hse06_eV": [7.37, 6.67], "electron_affinity_hse06_eV": [3.69, 2.99], "filled_surface_states_above_valence_top_eV": 0.17, "empty_surface_states_below_conduction_bottom_eV": 0.84, "mean_tensile_surface_stress_averaged_over_directions_N_per_m": -0.2, "outer_atoms_move_out_from_slab_middle_A": [{"S": 0.12}, {"S": -0.02}]}, "structure": {"cell": {"a": 12.859, "c": 16.184}, "sites": [["Al", "6c", 0, 0, 0.0795], ["Al", "18f", 0.0087, 0.5931, 0.7491], ["Al", "18f", 0.0771, 0.8832, 0.273], ["S", "6c", 0, 0, 0.3213], ["S", "9d", 0.4255, 0, 0], ["S", "9e", 0.8112, 0, 0.5], ["S", "18f", 0.0325, 0.5694, 0.387], ["S", "18f", 0.0694, 0.1884, 0.135]], "relaxed_in": "r²SCAN", "starting_structure": "a guess, made by putting other elements into another crystal's structure, and relaxing or resizing it with learned potentials", "slab": {"atoms": 102, "thickness_A": 19.3, "surface_cell": {"a": 9.18, "b": 13.1, "gamma": 88.5}}}, "ground_state": {"method": "r²SCAN", "program": "dft", "energy_above_hull_meV_per_atom": 10, "magnetic_order": "none"}, "notes_on_the_results": {"notes": ["Relaxing forms new Al–S bonds of 2.42 Å in place of severed ones.", "It moves Al atoms by up to 1.1 Å, so the values are of a face that has rearranged, and may no longer end as it was cut."]}, "run_times": {"this_property": ["The learned potential PET-OMat, first guess at the structure, which DFT may not use (34 atoms): 10 s on 4 vCPUs (AMD EPYC).", "The learned potential PET-OMat, screening and relaxations of candidate slabs, 5 runs: from 89 s (at most 128 atoms, 1 face) to 4.8 min (at most 128 atoms, 10 faces) on 16 vCPUs, summing to 13 min.", "r²SCAN single point, 19 runs: from 11 s (68 atoms, 2 k-points, cell with vacuum) to 8.8 min (170 atoms, 18 k-points, cell with vacuum) on 16 vCPUs, summing to 36 min.", "r²SCAN single point, 4 runs (34 atoms): from 21 s (24 k-points) to 34 s (18 k-points) on 4 vCPUs, summing to 1.8 min.", "r²SCAN relaxation in a fixed cell, 7 runs (cell with vacuum): from 35 s (68 atoms, 4 k-points, 6 steps) to 5.0 min (170 atoms, 8 k-points, 6 steps) on 16 vCPUs (AMD EPYC), summing to 15 min.", "r²SCAN single point with band energies, 3 runs (cell with vacuum): from 1.8 min (102 atoms, 6 k-points, bands at 14 k-points) to 9.2 min (170 atoms, 18 k-points, bands at 10 k-points) on 16 vCPUs (AMD EPYC), summing to 16 min.", "r²SCAN single point with band energies, 2 runs (34 atoms, bands at 1 k-point): 8 s (2×2×2 k-mesh) and 15 s (3×3×3 k-mesh) on 4 vCPUs (AMD EPYC).", "HSE06 single point with band energies (34 atoms, 2×2×2 k-mesh, bands at 2 k-points): 36 s on 16 vCPUs (AMD EPYC).", "HSE06 single point, 3 runs (cell with vacuum): from 45 s (68 atoms, 2 k-points) to 4.1 min (102 atoms, 3 k-points) on 16 vCPUs (AMD EPYC), summing to 6.4 min.", "Together these used 23 vCPU-hours.", "These runs were for 5 cuts of its faces together."]}}